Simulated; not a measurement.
{"formula": "CaCu3Ga2Ru2O12", "space_group": "Pn-3", "property": "relaxed structure and formation energy", "method": {"name": "r²SCAN", "program": "dft", "known_error": "On oxides and halides in our tests, it missed measured formation enthalpies by 0.07 eV per atom and volumes by 1% on average. Its competing phases and elements may have used any of our builds. Put on one zero, their energies agreed within 0.13 meV per atom in nine of ten, but about one magnetic run in fifty ended in another state."}, "notes": ["A learned potential took the relaxation's first steps, and DFT finished it. No distortion of lower symmetry was looked for, except any that an order of spins or orbitals brings, so the crystal may be unstable against one.", "The hull is built from a list of measured and predicted phases of these elements, in the same method. Most of those were relaxed by a learned potential and then loosely by DFT, which in a few left the potential's cell as it was.", "In our tests the cohesive energies of 22 transition metals missed by 0.4 eV per atom on average, and a compound carries its elements' errors in proportion.", "The relaxed crystal is itself among the listed phases, one from the Materials Project.", "r²SCAN binds monovalent Cu in oxides too weakly against divalent Cu and the metal, by about 0.1 eV for each Cu atom in our test against measurement. So it makes Cu₂O unstable against CuO and Cu, though the real one is stable.", "The calculation leaves out spin–orbit coupling, which is strong on Ru, and can change or remove the moments, and with them the order and any gap.", "r²SCAN can choose the wrong magnetic order, or give one to a crystal that really has none."], "caution": "Some of these results are doubtful; see the notes after them.", "values": {"formation_energy_eV_per_atom": -1.5, "energy_above_hull_meV_per_atom": 0, "cohesive_energy_eV_per_atom": 4.81, "band_gap_eV": 0.51, "gap_is_direct": false, "least_direct_gap_eV": 0.53, "density_g_per_cm3": 6.36, "volume_Å3_per_atom": 9.97, "magnetic_order": "ferrimagnetic", "kind_of_order_is_decided_in_this_method": true, "net_moment_μB_per_formula_unit": 3.0, "dimensions_of_bonding": 3, "is_polar": false, "nearest_neighbours_Å": {"Cu–O": 1.93, "Ru–O": 1.95, "Ga–O": 1.97, "Ca–O": 2.6}, "neighbours": {"Ca": "12 O at 2.60 Å [CaO₁₂ icosahedron]", "Cu": "8 O (4 at 1.93 and 4 at 2.78 Å) [CuO₄ square, angles 84 to 96°; 4 more O at 3.28 Å]", "Ga": "6 O at 1.97 Å [GaO₆ octahedron]", "Ru": "6 O at 1.95 Å [RuO₆ octahedron]", "O": "2 Cu at 1.93 and 2.78 Å, 1 Ru at 1.95 Å, 1 Ga at 1.97 Å and 1 Ca at 2.60 Å"}, "shortest_distances_of_other_pairs_Å": {"Ca–Ga": 3.19, "Ca–Ru": 3.19, "Cu–Ga": 3.19, "Cu–Ru": 3.19, "Ca–Cu": 3.68, "Cu–Cu": 3.68, "Ga–Ru": 3.68}, "lowest_mixture_of_other_formulas": [{"formula": "CaRu2O6", "space_group": "Pnma", "share_of_atoms": 0.45, "formation_energy_eV_per_atom": -1.658, "structure_is_by_analogy": true}, {"formula": "CuO", "space_group": "C2/c", "share_of_atoms": 0.3, "formation_energy_eV_per_atom": -0.771, "structure_is_from": "the Materials Project"}, {"formula": "Ga2O3", "space_group": "C2/m", "share_of_atoms": 0.25, "formation_energy_eV_per_atom": -2.087, "structure_is_from": "the Materials Project"}], "energy_above_that_mixture_meV_per_atom": -1}, "structure": {"origin_choice": 2, "cell": {"a": 7.361}, "sites": [["Ca", "2a", 0.25, 0.25, 0.25], ["Cu", "6d", 0.25, 0.75, 0.75], ["Ga", "4b", 0, 0, 0], ["Ru", "4c", 0.5, 0.5, 0.5], ["O", "24h", 0.0561, 0.5743, 0.7513]], "relaxed_in": "r²SCAN", "before_relaxation": {"source": "a calculated one from the Alexandria database", "space_group": "Pn-3", "origin_choice": 2, "cell": {"a": 7.444}, "sites": [["Ca", "2a", 0.25, 0.25, 0.25], ["Cu", "6d", 0.25, 0.75, 0.75], ["Ga", "4b", 0, 0, 0], ["Ru", "4c", 0.5, 0.5, 0.5], ["O", "24h", 0.0572, 0.5765, 0.7509]]}}, "notes_on_the_results": {"notes": ["Through its 12 O, Ca shares faces with 4 Ga and 4 Ru, edges with 6 Cu, and corners with 12 Cu. Through its 8 O, Cu shares edges with 2 Ca, 4 Cu, 4 Ga and 4 Ru, and corners with 4 Ca. Through its 6 O, Ga shares faces with 2 Ca, edges with 6 Cu, and corners with 6 Ru. Through its 6 O, Ru shares faces with 2 Ca, edges with 6 Cu, and corners with 6 Ga.", "The formation energy is relative to fcc Ca, fcc Cu, α-Ga, hcp Ru and O₂ molecules.", "Learned potentials relaxed some other structures of this formula and put them higher, and DFT didn't calculate them, so one may still be lower. The nearest is in space group C2/m, and is estimated to lie about 10 meV per atom higher.", "The band gap is indirect, from R to Γ. Both edges of the gap belong to the minority spin. The least direct gap within one spin lies at Γ.", "Without a U, the gap in r²SCAN of a compound with moments on an open d shell can be several times too narrow."]}, "run_times": {"relaxation_and_ground_state": ["The learned potential PET-MAD, first guess at the structure, which DFT may not use (40 atoms): 13 s on 4 vCPUs (AMD EPYC).", "r²SCAN single point, 2 runs (40 atoms, spin-polarised): 60 s (3×3×3 k-mesh) and 74 s (32 k-points, light settings) on 4 vCPUs (Intel Xeon).", "r²SCAN single point, 19 runs (spin-polarised, light settings): from 37 s to 8.8 min (both of those: 40 atoms, 32 k-points) on 16 vCPUs (Intel Xeon), summing to 45 min.", "r²SCAN relaxation, 2 runs (spin-polarised, 5 steps): 28 s (40 atoms, 54 k-points) and 2.1 min (80 atoms, 3×3×3 k-mesh) on 16 vCPUs (Intel Xeon).", "r²SCAN single point, 19 runs (spin-polarised): from 6 s (40 atoms, 32 k-points, light settings) to 2.6 min (80 atoms, 48 k-points) on 16 vCPUs, summing to 12 min.", "r²SCAN single point, 3 runs (40 atoms, 32 k-points, light settings): from 14 s to 38 s (spin-polarised) on 4 vCPUs (Intel Xeon), summing to 84 s.", "r²SCAN single point with band energies, 2 runs (40 atoms, 5×5×5 k-mesh, spin-polarised): 27 s (bands at 4 k-points) and 52 s (bands at 32 k-points) on 16 vCPUs (Intel Xeon).", "Together these used 16 vCPU-hours."]}}